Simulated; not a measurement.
{"formula": "NbFeRuIr", "space_group": "Pmmm", "property": "optical response and colour of a metal", "method": {"name": "r²SCAN", "program": "dft", "known_error": "In our tests on 21 metals, its reflectance near 633 nm missed the measured one by 4 percentage points in the median, but by 19 to 28 in copper, TiN and AuAl₂, and in an earlier test by 38 in VN."}, "notes": ["The spectrum is that of independent particles, without local fields or spin–orbit coupling. The free electrons' damping isn't calculated, but taken as 0.1 eV. The transitions between bands are smeared by 0.1 eV, and their lifetimes, which would smooth peaks and dips, are left out.", "A reflectance is a flat surface's at normal incidence, and the colour is that of its mirror reflection in daylight. They and ε are means over polarisations. The film is free-standing and has that mean ε, and the sunlight is AM1.5G. The sphere is far smaller than the wavelength, and a value for a range is a mean over photon energy. The dip is the lowest clear local minimum from 390 to 750 nm, and its place is only rough.", "These are the figures of the magnetic order that is given, and can change much with that order. The plasma energy and colour can be far off if the moments are false.", "The lowest plasmon is taken as the first energy at which ε₁ rises through zero with an ε₂ under 2, or under 5 if that zero is sharp.", "The remaining notes are on the crystal's structure and ground state.", "r²SCAN puts the magnetic metals Cr, Fe and Co too low in energy beside many of their compounds, so one that has been made can seem unstable, most of all where that element is among its competing phases.", "r²SCAN can give a metal moments that are too large, or that the real one lacks, and can choose the wrong order."], "structure": {"cell": {"a": 3.565, "b": 3.964, "c": 4.061}, "sites": [["Nb", "1a", 0, 0, 0], ["Fe", "1g", 0, 0.5, 0.5], ["Ru", "1f", 0.5, 0.5, 0], ["Ir", "1d", 0.5, 0, 0.5]], "relaxed_in": "r²SCAN", "starting_structure": "a calculated one from the Alexandria database"}, "values": {"unscreened_plasma_energy_of_free_electrons_eV": 4.67, "least_unscreened_plasma_energy_over_polarisations_eV": 4.39, "polarisation_of_plasmon_and_onset": "along c", "lowest_plasmon_eV": null, "interband_onset_eV": null, "reflectance_percent": {"450 nm": 61, "550 nm": 61, "633 nm": 59, "650 nm": 59}, "permittivity_at_633_nm": {"ε1": 13, "ε2": 37}, "dip_in_reflectance": {"wavelength_nm": 720, "reflectance_percent": 56}, "interband_ε2": {"0.5 eV": 75, "0.75 eV": 58, "1 eV": 45, "1.25 eV": 36, "1.5 eV": 31, "2 eV": 38, "3 eV": 30, "5 eV": 9.8}, "colour_CIELAB": {"L*": 82, "a*": -1, "b*": 0, "C*": 1}, "sunlight_absorbed_by_an_opaque_piece_percent": 37, "daylight_through_a_10_nm_film_percent": 10, "width_of_hyperbolic_range_eV": 0.0, "absorption_of_a_small_sphere_in_water_um2_per_um3": {"400 to 700 nm": 7.4, "700 to 1350 nm": 3.8}, "mean_interband_ε2_from_800_to_2500_nm": 47}, "ground_state": {"method": "r²SCAN", "program": "dft", "energy_above_hull_meV_per_atom": 67, "magnetic_order": "antiferromagnetic"}, "notes_on_the_results": {"notes": ["The free electrons' plasma energy is 4.67 eV (4.6 along a, 4.4 along b and 5.0 along c). The plasmon is given for light polarised along c, where the crystal conducts best. That polarisation's ε₁ first rises through zero at 1.28 eV, but with an ε₂ of 35 that is too damped to count as a plasmon. That polarisation has no plasmon up to 24 eV.", "Up to 8 eV, the mean ε₂ of the transitions between bands has a local peak of 38 at 2.1 eV. For light polarised along c, the ε₂ of the transitions between bands is already over 1 at 0.3 eV, the lowest energy that is looked at, so no onset is given.", "At 633 nm, depending on the polarisation, it reflects 61% along a, 59% along b and 58% along c, a contrast of 3 points.", "The absorption of a small sphere of it in water has no strong, clear peak between 0.5 and 5 eV, but rises to 42 μm² per μm³ by 5 eV. The sphere's plasmon needs ε₁ near −3.5 and a small ε₂.", "From 2.32 eV to 3.11 eV, ε₁ is negative for one polarisation and positive for another, and that is the widest of several such stretches. But to count as hyperbolic it has to be larger in size than ε₂ in both, and no such range is 0.05 eV wide. Within that stretch it comes nearest at 2.88 eV, where ε is −5.5 + 34i along a, 0.79 + 29i along b and 2.4 + 27i along c."]}, "run_times": {"this_property": ["r²SCAN single point with independent-particle optics (8 atoms, 800 k-points, 200-point k-mesh for the optics, 140 bands, k·p interpolation between the k-points, spin-polarised): 63 s on 16 vCPUs (AMD EPYC)."]}}